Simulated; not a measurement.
{"formula": "ZrNb2Mo", "space_group": "Immm", "property": "electric field gradients and quadrupole couplings", "method": {"name": "r²SCAN", "program": "dft", "known_error": "In our tests on 74 crystals, 83 quadrupole couplings of various elements lay typically 10% from the measured ones, and within 25% four times in five, though small ones can be far off."}, "notes": ["The gradients are for atoms at rest. Vzz is the tensor's principal value of largest size. A coupling is the size of eQVzz/h, for the isotope's tabulated quadrupole moment Q (Stone, IAEA, INDC(NDS)-0833, 2021)."], "caution": "Some of these results are doubtful; see the notes after them.", "structure": {"cell": {"a": 3.294, "b": 4.748, "c": 9.44}, "sites": [["Zr", "2a", 0, 0, 0], ["Nb", "4j", 0.5, 0, 0.2679], ["Mo", "2c", 0.5, 0.5, 0]], "relaxed_in": "r²SCAN", "starting_structure": "a calculated one from the Alexandria database"}, "values": {"sites": {"Zr": {"Vzz_1e21_V_per_m2": -4.74, "asymmetry": 0.27, "isotope": "91Zr", "quadrupole_coupling_size_MHz": 20.2, "highest_NQR_line_MHz": 5.97}, "Nb": {"Vzz_1e21_V_per_m2": -1.29, "asymmetry": 0.96, "Vzz_axis": "along a", "isotope": "93Nb", "quadrupole_coupling_size_MHz": 9.97, "highest_NQR_line_MHz": 1.53}, "Mo": {"Vzz_1e21_V_per_m2": 2.98, "asymmetry": 0.57, "isotope": "95Mo", "quadrupole_coupling_size_MHz": 1.59, "highest_NQR_line_MHz": 0.451}}}, "ground_state": {"method": "r²SCAN", "program": "dft", "energy_above_hull_meV_per_atom": 61, "magnetic_order": "none"}, "notes_on_the_results": {"notes": ["By Löwdin's projections, Nb's d orbitals hold 4.33 electrons, and dxy + dx²−y² − (dxz + dyz)/2 − dz² is 0.00, with z along the axis of Vzz. These counts move charge from anions to cations, so they compare only between sites with like neighbours, and to about 0.03 electron. A positive imbalance makes Vzz more positive, but uneven p orbitals, which aren't counted, often outweigh it.", "At Zr and Mo, a coarser mesh of k-points may change the gradient by up to a quarter, or by 0.04 × 10²¹ V/m² where it is small.", "Where the asymmetry is near 1, Vzz's sign and axis say little."]}, "run_times": {"this_property": ["r²SCAN single point with electric field gradients, 2 runs (4 atoms): 11 s (5,184 k-points) and 29 s (13,824 k-points) on 16 vCPUs (AMD EPYC).", "r²SCAN single point (4 atoms, 2,880 k-points): 20 s on 4 vCPUs (AMD EPYC).", "Together these used 12 vCPU-minutes."]}}